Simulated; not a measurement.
{"title": "Selective deposition: MoO₂Cl₂ [dichlorodioxomolybdenum] on a layer of the inhibitor SiPh(OMe)₃ [trimethoxy(phenyl)silane] on bare TiN(100)", "layer": {"each_molecule_binds_by": "SiPh(OMe)₃ → SiC₈H₁₁O₂* + CH₃O*", "molecules_in_the_full_cell": 2, "molecules_per_nm2": 1.1, "note": "The layer is taken as given here, whether or not it would form and last at a process's temperature."}, "notation": "A star marks what is bound to the surface, and an inhibitor's group is written as its formula in square brackets.", "series": [{"series": "Selective deposition: MoO₂Cl₂ [dichlorodioxomolybdenum] on a layer of SiPh(OMe)₃ [trimethoxy(phenyl)silane] on each surface", "what_changes": "the surface"}, {"series": "Selective deposition: each precursor on a layer of SiPh(OMe)₃ [trimethoxy(phenyl)silane] on bare TiN(100)", "what_changes": "the precursor"}, {"series": "Selective deposition: MoO₂Cl₂ [dichlorodioxomolybdenum] on a layer of each inhibitor on bare TiN(100)", "what_changes": "the inhibitor"}], "method": {"slab": "The slab was cut from the bulk crystal, with 4 atomic layers. The lowest 2 are held at the bulk's places. Its pattern was then repeated in a wider cell. Learned potentials proposed the layer's packing. For this record DFT relaxed all but the 80 held atoms of the slab's 214 (Ti₈₀Si₂C₁₈H₂₈N₈₀O₆), in a periodic cell of 13.36 by 13.36 Å at 90° (1.78 nm²) that is 25 Å high. Those atoms and that height are the full layer's.", "dft": "Plane-wave PAW DFT, with a cutoff of 540 eV (around which the plane waves fade out), a 2×2 mesh of k-points shifted from Γ by 0.5 and 0.5 of a step, Gaussian smearing of 0.2 eV and a dipole correction. Each gas is one molecule in a box, at the same cutoff. Structures were converged on r²SCAN+rVV10's own forces, to 0.05 eV/Å, or at worst 0.1, unless a doubt says otherwise, by our optimiser, in which a learned potential only chooses the next point. Each energy is then a single point with a search for lower electronic states, magnetic ones included. The values in optB88-vdW and rev-vdW-DF2 are such single points on r²SCAN+rVV10's structures, and not those methods' own minima or saddles.", "search": "The structures were proposed by the potential PET-MAD (PET-MAD-S 1.6, learned from r²SCAN without spin), with D3(BJ) added. For binding, the whole precursor was dropped on the layer from up to 28 starts, and the lowest were briefly annealed with the layer. A reaction's own start counts as bound too, unless the potential's way in to it has a hump that would hinder it. A lower start behind such a hump is noted, or listed as a reaction if it binds by over 1.8 eV. Each search's energies count from the lowest, in DFT, of a few forms of the layer alone, among them any lower one that it had itself made. These reactions were searched, unless a note says otherwise: the sort that is fastest on the clean face and up to two others, at the roomiest places that the layer leaves, and the likeliest of a few sorts of attack on the inhibitor. For each, the precursor was lowered into the layer from up to 28 starts, held with its bonds half made, and annealed. The lowest structures were climbed to saddles, or scanned along those bonds. Where the top was low, the precursor was also drawn back out by stages, to look for a higher point on its way in. DFT then converged the best path's top and its products, but didn't follow the path between them. A saddle has a negative curvature in DFT along the reacting bonds, and may have soft unstable motions besides. Where none was reached, the top is a structure that springs held, without the springs' energy, which can lie above or below the true saddle. Where the way in has a top too, the values are for the one whose free energy at 500 K is estimated to be higher, and each rate takes whichever is higher by its own method and temperature. A second learned potential also annealed some of the best structures, and its structure is used where DFT found that clearly lower. A lower pose or path, or another reaction altogether, may exist.", "states": "All of these are r²SCAN+rVV10's, unless a key names another method. An atom's number is its place in the cell, and a bonded neighbour is any atom within about 1.3 times the sum of the covalent radii, which at a saddle can be a mere contact. Energies count from the surface before the step, with any arriving gas far away. The dipole is the whole cell's, and is positive where its positive end is on top. The room above a site is the mean distance to the inhibitors' nearest heavy atom from points 1.5, 3 and 4.5 Å above it, each counted up to 6 Å. Positions are those of the precursor and the atoms that hold it, with the vacuum along +z.", "rates": "Rates are by transition-state theory, from each named method's energies on r²SCAN+rVV10's structures, with a value for each temperature. The spread is the range of the methods' logarithms. rev-vdW-DF2 and optB88-vdW are close kin, so their agreement shows little. Gases are ideal, with their translation, rigid rotation, symmetry number and spin. Vibrations from the clean face are r²SCAN+rVV10's harmonic ones for the same sort of state without the inhibitor, so they leave out any entropy that crowding takes. Estimated vibrations come from a rule of ours, which turns a gas's rigid motions into soft vibrations and is fitted to calculated ones, so their prefactors are only typical ones. On 919 calculated states, most of them outside that fit, it misses the free energy's thermal part by 12% on average (about 13-fold in a rate at 280 °C), and by far more with bulky ligands, so it's shifted to match a like calculated state where there is one. Every site is taken to cover 0.2 nm², to match the calculated one, to ignore its neighbours and to trap each molecule that strikes it while it's empty. Desorption follows from that by detailed balance. “At once” marks a constant over kT/h, about 10¹³ s⁻¹, where this theory fails and no spread is given. A reaction's rate is how fast an unreacted site is converted for good, if that were its only reaction. A product can fall back until its by-product leaves, or until a further step uses it up, which is assumed to take a second. Only the time that a site spends unreacted is counted, so a rate can exceed that step's. The rate includes the wait for a molecule, so it can't exceed the collisions, and methods that all reach that limit may still differ on the barrier. Tunnelling, other conformers and a weakly bound molecule's free gliding are left out, so the spread isn't the whole error. These are single steps on an ideal face, and not rates of growth."}, "known_errors": ["This method's transition states missed our check against measurements: r²SCAN+rVV10 put 18 of 19, mostly of small molecules on silicon and metals, lower against the gas than experiments do, and was off by 0.38 eV on average (76% of their mean size, or 3.7 decades in a rate at 250 °C), and rev-vdW-DF2 by 0.30 eV (59%). A second check judged r²SCAN+rVV10's mean errors by pass marks that we fixed beforehand. Its measurements are mostly of small molecules, and its desorptions mostly of weakly bound ones, near 200 K. The 55 free-energy barriers to desorption from metals were 22% off, mostly too high, which passes, but is no better than guessing one value for all (rev-vdW-DF2 was 30% off, mostly too low, and misses). Without Au and Ag r²SCAN+rVV10's error is 32%, which would miss. The 31 on bare oxides and graphite were 18% off, which passes (rev-vdW-DF2 was 29% off, and misses). The 20 prefactors of desorption were 1.5 decades off, mostly too high, which only just passes, but is no better than guessing one value for all. The 16 free-energy barriers to a first reaction on metals were 26% off, mostly too low, which misses (rev-vdW-DF2 was 26% off, mostly too low, and misses). The 14 free-energy barriers to a layer's decomposition on metals were 51% off, mostly too high, which misses, and is no better than guessing one value for all (rev-vdW-DF2 was 50% off, and misses). The worst was four times too high, in a perfect layer that left its fragments no free site, and 3 more layers gave no value. The 10 chances that a precursor reacts at a collision were 4.2 decades off, too high in 8, which misses, and is no better than guessing one value for all (rev-vdW-DF2 was 4.0 decades off, too high in 8, and misses). About half of those references are our estimates from the dose that saturates a face, whereas the calculation is for its best site. The 12 chances that H₂ or CH₄ reacts at a collision with a metal were 1.6 decades off, too high in 12, which passes (rev-vdW-DF2 was 1.0 decades off, too high in 10, and passes). The 43 full layers' densities were 27% off, which misses. On metals the outcome was right for 42 of 43 molecules that react on heating, and 18 of 27 that leave whole, which misses. Another 5 of its slowest cases hadn't ended. No rate was checked for a precursor of Mo, Ru or Hf, on a native oxide, or for any precursor on a layer.", "The layer is one packing in a small periodic cell, on an ideal slab, and a missing molecule repeats in every cell. A real layer has a range of gaps, and boundaries and dirt, and can spread aside to make room. A co-reactant can also change it, as by hydrolysing a silane's remaining ligands. So these numbers don't say whether a real film grows. No barrier in a layer has been checked against a measurement.", "Forty cases on layers were searched again, from another seed and with twice the effort. In r²SCAN+rVV10, 76 bound states moved by 0.06 eV on average (5% of the binding), and three were lower by 0.2 to 0.9 eV. 126 reactions' tops moved by 0.15 eV (13% of their mean distance from the gas's level): 12 were lower by 0.2 to 1.3 eV, and 14 higher by 0.2 to 1.0. So the fastest rate at 250 °C moved over a hundredfold on 17 of 75 faces. Both searches share their potentials and their rules for sites, and can miss the same path.", "Outside the rates, energies are electronic ones, extrapolated to no smearing, with no zero-point, thermal or entropy terms and no spin–orbit coupling. They hold for this slab and coverage, and the slab's size wasn't varied for this case.", "These are calculated steps on ideal slabs, and no forecast of whether or where a film grows, even where the methods agree. A rule that we built on such steps called 22 of 50 published cases of selective deposition rightly (44%), where always saying “no selectivity” gets 25."], "on_the_full_layer": {"the_layer_alone": {"room_above_the_roomiest_site_Å": 3.6, "work_function_eV": 2.24, "dipole_e_Å": 0.28}, "binding": {"doubts": ["Some of these results are doubtful; see the notes after them."], "value": {"quantity": "adsorption energy of the whole precursor, which is negative where it binds", "eV": {"r²SCAN+rVV10": -5.22, "optB88-vdW": -4.75, "rev-vdW-DF2": -4.45}, "agreement": "The slab's 3 methods with dispersion agree on the sign, and span 0.77 eV, or 15% of r²SCAN+rVV10's value."}, "held_by": "bonding of its O to the face's Ti, bonding of its Mo to the face's N and bonding of its Cl to the face's Ti", "shortest_distances_Å": {"its O to the face's Ti": 1.9, "its Mo to the face's N": 2.05}, "height_of_its_Mo_above_the_undisturbed_layer's_highest_heavy_atom_Å": -2.1, "bader_charge_of_the_bound_molecule_e": -1.75, "notes": ["rev-vdW-DF2's values are less sure, since the program warned of the bound precursor (density in vacuum)."], "notes_on_the_results": {"doubts": ["The program warned of the electronic state or energy of the bound precursor (density in vacuum)."]}}, "reactions": [{"sort": "scission of its Mo–Cl bond", "equation": "MoO₂Cl₂ → MoO₂Cl* + Cl*", "outcome": "Its products didn't keep their bonds as DFT relaxed them."}], "not_searched": ["No further reaction was searched, since in the learned potential the precursor reacts freely with the face itself."], "note_on_the_rates": "The bound precursor hardly leaves at these temperatures, so its metal is taken up however slowly it then reacts.", "rates": {"celsius": [250, 400, 550], "gas_pressure_Pa": 10, "log10_collisions_with_a_site_per_second": [4.2, 4.2, 4.1], "the_whole_molecule": {"vibrations": "estimated", "entropy_of_adsorption_J_per_mol_K_at_400_C_and_1_bar": -214, "desorption": {"log10_prefactor_per_second_at_400_C": 19.1, "arrhenius_activation_energy_eV_at_400_C": {"r²SCAN+rVV10": 5.15, "rev-vdW-DF2": 4.38, "optB88-vdW": 4.68}, "log10_rate_constant_per_second": {"r²SCAN+rVV10": [-30.5, -19.5, -12.4], "rev-vdW-DF2": [-23.1, -13.7, -7.7], "optB88-vdW": [-26.0, -15.9, -9.5], "spread": [7.4, 5.8, 4.7]}}, "log10_share_of_sites_taken_if_it_did_not_react": {"r²SCAN+rVV10": [0.0, 0.0, 0.0], "rev-vdW-DF2": [0.0, 0.0, 0.0], "optB88-vdW": [0.0, 0.0, 0.0], "spread": [0.0, 0.0, 0.0]}}}, "notes_on_the_results": {"doubts": ["No reaction with lasting products was found, which doesn't show that there is none."]}}, "on_the_layer_with_one_molecule_missing": {"the_layer_alone": {"room_above_the_roomiest_site_Å": 6.0, "work_function_eV": 2.41, "dipole_e_Å": 0.13}, "binding": {"value": {"quantity": "adsorption energy of the whole precursor, which is negative where it binds", "eV": {"r²SCAN+rVV10": -5.1, "optB88-vdW": -4.64, "rev-vdW-DF2": -4.4}, "agreement": "The slab's 3 methods with dispersion agree on the sign, and span 0.70 eV, or 14% of r²SCAN+rVV10's value."}, "held_by": "bonding of its O to the face's Ti, bonding of its Mo to an inhibitor's O, bonding of its Cl to the face's Ti and bonding of its Mo to the face's N", "shortest_distances_Å": {"its Mo to an inhibitor's O": 2.09, "its O to the face's Ti": 1.92}, "height_of_its_Mo_above_the_undisturbed_layer's_highest_heavy_atom_Å": -1.0, "bader_charge_of_the_bound_molecule_e": -1.23}, "reactions": [{"sort": "scission of its Mo–Cl bond", "equation": "MoO₂Cl₂ → MoO₂Cl* + Cl*", "outcome": "DFT converged a saddle, which in the learned potential leads from the whole precursor to the products. On the way in between the inhibitors, the potential found no hump that lay above both its own top of the reaction and a level 1.1 eV under the gas.", "values": [{"quantity": "energy of the saddle, from the layer and the gas apart", "eV": {"r²SCAN+rVV10": -4.46, "optB88-vdW": -4.02, "rev-vdW-DF2": -3.74}, "agreement": "The slab's 3 methods with dispersion agree on the sign, and span 0.72 eV, or 16% of r²SCAN+rVV10's value."}, {"quantity": "barrier, from the bound precursor to the saddle", "eV": {"r²SCAN+rVV10": 0.64, "optB88-vdW": 0.62, "rev-vdW-DF2": 0.66}, "agreement": "The slab's 3 methods with dispersion span 0.04 eV, or 6% of r²SCAN+rVV10's value."}, {"quantity": "that top less the same reaction's on the clean face, each from its own reactants apart, in its own cell and at its own best site, which needn't be the same one", "eV": {"r²SCAN+rVV10": -0.5, "optB88-vdW": -0.53, "rev-vdW-DF2": -0.48}, "agreement": "The slab's 3 methods with dispersion agree on the sign, and span 0.05 eV, or 10% of r²SCAN+rVV10's value."}, {"quantity": "reaction energy with all the products on the surface, from the layer and the gas apart", "eV": {"r²SCAN+rVV10": -4.83, "optB88-vdW": -4.36, "rev-vdW-DF2": -4.07}, "agreement": "The slab's 3 methods with dispersion agree on the sign, and span 0.76 eV, or 16% of r²SCAN+rVV10's value."}], "states": [{"state": "the reaction's top", "energy_eV": -4.46, "lengths_Å": {"Mo188–Cl191": 3.91, "Cl191–Ti131": 2.76}, "height_of_its_Mo_above_the_undisturbed_layer's_highest_heavy_atom_Å": -1.3, "bonded_neighbours_Å": {"Ti131": "N111 2.08, N148 2.11, N149 2.13, N154 2.14, N155 2.15, Cl191 2.76", "Mo188": "O190 1.82, O189 1.88, N160 2.05, Cl192 2.43", "Cl191": "Ti130 2.71, Ti131 2.76"}, "bader_charges_e": {"Ti131": 1.86, "Mo188": 1.67, "Cl191": -0.75}, "work_function_eV": 3.25, "dipole_e_Å": -0.72}, {"state": "the products on the surface", "energy_eV": -4.83, "lengths_Å": {"Mo188–Cl191": 5.19, "Cl191–Ti131": 2.39}, "height_of_its_Mo_above_the_undisturbed_layer's_highest_heavy_atom_Å": -1.3, "bonded_neighbours_Å": {"Ti131": "N148 2.10, N149 2.12, N155 2.14, N154 2.15, N111 2.18, Cl191 2.39", "Mo188": "O190 1.81, O189 1.87, N160 2.07, Cl192 2.41", "Cl191": "Ti131 2.39"}, "bader_charges_e": {"Ti131": 1.93, "Mo188": 1.66, "Cl191": -0.72}, "work_function_eV": 3.28, "dipole_e_Å": -0.76}], "positions_Å": {"the reaction's top": "N111 8.01 10.69 10.26; Ti124 1.29 10.69 12.51; Ti125 3.98 12.06 12.39; Ti129 2.68 8.01 12.55; Ti130 5.50 9.34 12.32; Ti131 7.98 10.67 12.34; N148 6.00 11.40 12.26; N149 8.65 12.69 12.38; N154 7.39 8.61 12.25; N155 10.01 9.98 12.42; N160 3.42 10.00 12.38; Mo188 2.83 10.09 14.34; O189 2.75 8.22 14.45; O190 1.12 10.69 14.51; Cl191 6.72 9.91 14.67; Cl192 4.05 12.10 14.93"}}], "not_searched": ["No further reaction was searched, since in the learned potential the precursor reacts freely with the face itself."], "note_on_the_rates": "The bound precursor hardly leaves at these temperatures, so its metal is taken up however slowly it then reacts.", "rates": {"celsius": [250, 400, 550], "gas_pressure_Pa": 10, "log10_collisions_with_a_site_per_second": [4.2, 4.2, 4.1], "the_whole_molecule": {"vibrations": "estimated", "entropy_of_adsorption_J_per_mol_K_at_400_C_and_1_bar": -214, "desorption": {"log10_prefactor_per_second_at_400_C": 19.1, "arrhenius_activation_energy_eV_at_400_C": {"r²SCAN+rVV10": 5.03, "rev-vdW-DF2": 4.33, "optB88-vdW": 4.56}, "log10_rate_constant_per_second": {"r²SCAN+rVV10": [-29.4, -18.5, -11.7], "rev-vdW-DF2": [-22.6, -13.3, -7.4], "optB88-vdW": [-24.9, -15.1, -8.9], "spread": [6.8, 5.2, 4.3]}}, "log10_share_of_sites_taken_if_it_did_not_react": {"r²SCAN+rVV10": [0.0, 0.0, 0.0], "rev-vdW-DF2": [0.0, 0.0, 0.0], "optB88-vdW": [0.0, 0.0, 0.0], "spread": [0.0, 0.0, 0.0]}}, "reactions": [{"equation": "MoO₂Cl₂ → MoO₂Cl* + Cl*", "note": "By r²SCAN+rVV10 at 250 °C its product mostly falls back, so its rate rests on the assumed further step, and would be higher if that is quicker.", "vibrations": "from the clean face and estimated", "over_its_transition_state_from_the_bound_molecule": {"log10_prefactor_per_second_at_400_C": 13.2, "arrhenius_activation_energy_eV_at_400_C": {"r²SCAN+rVV10": 0.7, "rev-vdW-DF2": 0.72, "optB88-vdW": 0.68}, "log10_rate_constant_per_second": {"r²SCAN+rVV10": [6.5, 8.0, 8.9], "rev-vdW-DF2": [6.3, 7.8, 8.8], "optB88-vdW": [6.7, 8.1, 9.1], "spread": [0.4, 0.3, 0.3]}}, "log10_reverse_rate_constant_per_second": {"r²SCAN+rVV10": [8.6, 9.4, 9.9], "rev-vdW-DF2": [8.9, 9.6, 10.1], "optB88-vdW": [8.8, 9.6, 10.1], "spread": [0.3, 0.2, 0.2]}, "log10_rate_of_first_reaching_its_product_per_site_per_second": {"r²SCAN+rVV10": [4.2, 4.2, 4.1], "rev-vdW-DF2": [4.2, 4.2, 4.1], "optB88-vdW": [4.2, 4.2, 4.1], "spread": [0.0, 0.0, 0.0]}, "log10_rate_per_site_per_second": {"r²SCAN+rVV10": [-2.1, -1.4, -1.0], "rev-vdW-DF2": [-2.6, -1.8, -1.3], "optB88-vdW": [-2.1, -1.4, -1.0], "spread": [0.5, 0.4, 0.3]}}]}}, "run_times": ["annealing of the layer with the learned potential PET-MAD and D3(BJ), 2 runs (187 to 214 atoms): 453 to 1,342 s each on 16 vCPUs (AMD EPYC).", "search for the precursor's poses on the layer with the learned potential PET-MAD and D3(BJ), 2 runs (192 to 219 atoms): 1,102 to 1,172 s each on 16 vCPUs (AMD EPYC).", "search for the precursor's reaction in the layer with the learned potential PET-MAD and D3(BJ), 2 runs (192 to 219 atoms): 3,363 to 3,411 s each on 16 vCPUs (AMD EPYC, Intel Xeon).", "r²SCAN+rVV10 relaxation of a molecule in the DFT code, with the learned potential PET-MAD choosing the steps (5 atoms): 22 s on 8 vCPUs (AMD EPYC).", "r²SCAN+rVV10 single point of a molecule in the DFT code, with a search for lower electronic states (5 atoms): 33 s on 8 vCPUs (AMD EPYC).", "r²SCAN+rVV10 relaxation, with the learned potential PET-MAD choosing the steps, 8 runs (187 to 219 atoms): 151 to 1,155 s each on 16 vCPUs (AMD EPYC, Intel Xeon).", "anneals by molecular dynamics, and relaxations with a learned potential, and not DFT, 3 runs (192 to 219 atoms): 141 to 177 s each on one shared H100.", "r²SCAN+rVV10 single point, with a search for lower electronic states, 6 runs (187 to 219 atoms): 879 to 5,077 s each on 16 vCPUs (AMD EPYC, Intel Xeon).", "rev-vdW-DF2 single point, with a search for lower electronic states, 6 runs (187 to 219 atoms): 322 to 1,822 s each on 16 vCPUs (AMD EPYC, Intel Xeon).", "optB88-vdW single point, with a search for lower electronic states, 6 runs (187 to 219 atoms): 507 to 2,440 s each on 16 vCPUs (AMD EPYC, Intel Xeon).", "rev-vdW-DF2 single point of a molecule in the DFT code, with a search for lower electronic states (5 atoms): 16 s on 8 vCPUs (AMD EPYC).", "optB88-vdW single point of a molecule in the DFT code, with a search for lower electronic states (5 atoms): 15 s on 8 vCPUs (AMD EPYC).", "r²SCAN+rVV10 search for a saddle in the DFT code, with the learned potential PET-MAD choosing the steps, 2 runs (192 atoms): 305 to 1,435 s each on 16 vCPUs (AMD EPYC, Intel Xeon)."]}